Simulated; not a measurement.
{"step": "Si(CH3)3(N(C(CH3)(NCH3))(CH3))* → Me-amd* + Si(CH3)3*", "abbreviations": {"Me-amd": "N,N'-dimethylacetamidinate, C4H9N2"}, "face": "Ni(111)", "about": "Part of a network of reactions for the thermal atomic layer deposition of Ni on itself. The slab was cut from the crystal at rev-vdW-DF2's lattice (a = 3.497 Å), and is 6.1 Å thick, with its lowest 50% of atoms held. It's a magnet in rev-vdW-DF2, with up to 0.7 μB on an atom, and the learned potentials that proposed its structures take no spin. In rev-vdW-DF2's tests of this slab with Cl, CO and an adatom, a finer k-mesh than the energies' moved an energy of adsorption by up to 0.01 eV (0.8%), a wider cell (where the site was the same) by 0.007 eV (0.4%), and more held layers by 0.01 eV (0.6%), where the percentages are of those energies' mean size. r²SCAN+rVV10 makes the clean slab a stronger magnet than rev-vdW-DF2 does (0.81 μB an atom against 0.65), and can stand apart on it: counted from CH₄ and H₂, it puts a C atom 0.48 eV higher, against at most 0.13 on the pure metals without spin.", "method": "Plane-wave PAW DFT in our DFT code. rev-vdW-DF2 made the structures and vibrations, from starts that learned potentials proposed, and r²SCAN+rVV10, optB88-vdW and RPBE are single points on those structures. optB88-vdW is close kin to rev-vdW-DF2, so their agreement shows little, and RPBE has no dispersion, so it binds large fragments too weakly. A star marks what is adsorbed. Each fragment is alone in its cell on a clean face, where a film that grows is crowded and rough. Energies are electronic, with no zero-point energy unless they say so. The slab is Ni100, with its lowest 50 atoms held, in a cell of 1.32 nm² by 25 Å, with a dipole correction. Its k-mesh is 2×2 shifted for structures and 2×2 shifted for energies, which are extrapolated from a Gaussian smearing of 0.2 eV. Each energy had a search for lower electronic states. rev-vdW-DF2's also tested for a magnet, and the other methods have spin only where it found one. Wavenumbers are with the slab held still, so by the reduced mass the stretch of a bond to one of its atoms is too low, by up to about half where that atom is much the lighter. Reactants and products are each at their lowest found, and apart, from runs that aren't among those timed here. For a metal complex that any cycle doses, a whole silane, H2, O2, O3 and N2O, that is only among the forms in which it lands from the gas. Free molecules and solids were relaxed in rev-vdW-DF2 too, in cells and meshes of their own, and each method has one cutoff for them and the slab. Atoms count as bonded within 1.22 times the sum of their covalent radii plus 0.1 Å, and hollows of different stacking aren't told apart.", "search": "The learned potential PET-MAD began 18 scans and 40 guesses with the bonds half made, and refined the lowest, which it also tried at 24 other places. Another learned potential climbed from 32 copies of the lowest tops. DFT tried 2 of the lowest paths, and a lower one may exist. Moves between sites and conformers are taken to be faster than the step. One calculator jumped between all these structures, which is the likely cause of any warning on its trajectory's energy.", "known_errors": ["Against 15 barriers of small molecules on Ru, Rh, Ir and NiAl, derived from measurements (three are those of functionals that match molecular beams, one of them RPBE), the mean absolute error was 0.41 eV (46% of the mean size) in rev-vdW-DF2, 0.50 (55%) in r²SCAN+rVV10, 0.35 (39%) in optB88-vdW and 0.16 (18%) in RPBE. On average rev-vdW-DF2 put the 7 from the gas 0.56 eV (77%) too low, the 5 splittings on the surface 0.29 eV (31%) too low and the 3 recombinations 0.28 eV (22%) too high. In rev-vdW-DF2, 29 differences between them of over 0.2 eV (0.87 on average) were 58% off, and 86% had the right sign. So rev-vdW-DF2 missed our pass mark (0.2 eV and 25%, with differences under 50% off and 85% right in sign). RPBE met it. Trends between faces are barely tested. No measured case had a halogen, a precursor or a large ligand, or was on Mo or a silicide.", "A random 162 steps were searched again on PET-MAD alone, about three times as hard and from another seed. In rev-vdW-DF2 its top was over 0.1 eV lower (about 14% of a typical barrier) in 24, and that much higher in 11. Only 10 of the lower ones were converged saddles that lead to the products, and those were at most 0.5 eV lower.", "As a test of the program alone, VASP made r²SCAN+rVV10 single points on the same structures for 1099 steps of smaller fragments without spin. Its barriers differed from our DFT code's by a mean 0.004 eV (0.6% of their mean size), and by at most 0.03."], "outcome": "The top is a saddle that was converged on DFT's forces, with a negative curvature along its mode. DFT relaxations from its two sides gave the structures before and after it. Those could stop at 0.05 eV/Å, so either may be a shelf and no true minimum.", "top_above_the_reactants_eV": {"rev-vdW-DF2": 0.91, "r²SCAN+rVV10": 1.03, "optB88-vdW": 0.98, "RPBE": 1.04, "range": "0.13 eV, 13% of their mean size (0.12 eV without RPBE)"}, "top_above_the_free_molecule_eV": {"rev-vdW-DF2": -0.57, "r²SCAN+rVV10": -0.84, "optB88-vdW": -0.57, "RPBE": 2.12, "range": "2.96 eV, 289% of their mean size (0.27 eV without RPBE)", "signs": "differ, but only by RPBE's"}, "reaction_energy_eV": {"rev-vdW-DF2": -0.55, "r²SCAN+rVV10": -0.56, "optB88-vdW": -0.51, "RPBE": -0.97, "range": "0.46 eV, 71% of their mean size (0.05 eV without RPBE)", "signs": "agree"}, "rates": {"about": "By transition-state theory, at kT/h over the highest in free energy of the top and the two sides, with no tunnelling, diffusion or count of equivalent paths. Where two fragments meet, a constant is per site, and is to be multiplied by both coverages. The adsorbate's atoms vibrate harmonically on a rigid slab, with imaginary modes and those under 50 cm⁻¹ raised to that, which understates the entropy of what is loosely bound.", "°C": [200, 300, 400], "forward": {"rev-vdW-DF2_zero_point_change_to_the_top_eV": -0.04, "rev-vdW-DF2_prefactor_over_the_top_at_300_°C_per_s": "8.2e+12", "log10_rate_constant_per_s": {"rev-vdW-DF2": [3.6, 5.3, 6.4], "r²SCAN+rVV10": [2.4, 4.2, 5.6], "optB88-vdW": [2.9, 4.7, 6.0], "RPBE": [2.2, 4.1, 5.5], "range": [1.4, 1.2, 0.9], "range_without_RPBE": [1.2, 1.1, 0.8]}}, "backward": {"rev-vdW-DF2_zero_point_change_to_the_top_eV": 0.0, "rev-vdW-DF2_prefactor_over_the_top_at_300_°C_per_s": "2.6e+10", "log10_rate_constant_per_s": {"rev-vdW-DF2": [-5.0, -2.4, -0.5], "r²SCAN+rVV10": [-6.4, -3.5, -1.5], "optB88-vdW": [-5.3, -2.6, -0.7], "RPBE": [-11.0, -7.3, -4.7], "range": [6.0, 4.9, 4.2], "range_without_RPBE": [1.4, 1.1, 1.0]}}, "from_the_gas": {"about": "Of an ideal gas that is trapped at every collision, and then either leaves or takes this step, on 15 sites a nm².", "collisions_per_site_and_s_at_10_Pa": [6400.0, 5800.0, 5400.0], "log10_chance_per_collision": {"rev-vdW-DF2": [-2.5, -3.6, -4.2], "r²SCAN+rVV10": [-0.2, -1.2, -2.2], "optB88-vdW": [-2.5, -3.5, -4.2], "RPBE": [-31.3, -27.3, -24.4], "range": [31.1, 26.1, 22.2], "range_without_RPBE": [2.3, 2.4, 2.0]}}}, "in_rev-vdW-DF2": {"apart": {"Si(CH3)3(N(C(CH3)(NCH3))(CH3))*": "N to 2 Ni; C to 1 Ni; N to 1 Ni", "Me-amd*": "N to 1 Ni; N to 2 Ni", "Si(CH3)3*": "Si to 3 Ni"}, "along_the_path": {"before": {"eV_against_the_top_on_the_structures_mesh": -0.91, "parting_N11–Si16_Å": 1.86, "bonded": "N to 2 Ni; C to 1 Ni; N to 1 Ni"}, "top": {"eV_against_the_top_on_the_structures_mesh": 0.0, "parting_N11–Si16_Å": 2.27, "bonded": "N to 2 Ni (×2); C to 1 Ni; Si to 1 Ni"}, "after": {"eV_against_the_top_on_the_structures_mesh": -1.35, "parting_N11–Si16_Å": 5.14, "bonded": "N to 2 Ni (×2); C to 1 Ni; Si to 3 Ni"}}, "at_the_top": {"bonds_to_the_slab_Å": {"N5–Ni(s)": [1.94, 2.0], "C6–Ni(s)": [2.0], "N11–Ni(s)": [1.98, 2.23], "Si16–Ni(s)": [2.52]}, "own_bonds_Å": {"C1–N5": 1.48, "N5–C6": 1.42, "C6–C7": 1.51, "C6–N11": 1.42, "N11–C12": 1.49, "N11–Si16": 2.27, "Si16–C17": 1.89, "Si16–C21": 1.89, "Si16–C25": 1.91}, "bader_charge_e": -0.3, "bader_charges_e": {"C1": 0.3, "N5": -1.0, "C6": 0.61, "C7": 0.02, "N11": -1.07, "C12": 0.26, "Si16": 2.39, "C17": -0.71, "C21": -0.72, "C25": -0.65}, "work_function_eV": {"clean": 5.34, "with_it": 4.02}, "d_band_centre_of_the_bonded_atoms_when_clean_eV": -1.46, "moment_of_the_cell_μB": {"clean": 64.57, "with_it": 63.09}, "largest_move_of_a_slab_atom_Å": 0.44, "wavenumbers_cm-1": "227i 67 72 81 114 124 147 157 162 177 184 196 207 213 215 240 255 267 273 276 286 322 338 351 395 476 538 567 597 630 660 671 719 727 741 807 812 829 880 982 996 1019 1055 1068 1080 1116 1193 1217 1224 1230 1239 1347 1359 1373 1375 1377 1382 1385 1401 1404 1413 1416 1427 1431 1433 1450 2797 2823 2876 2900 2914 2924 2942 2945 2965 2977 2979 3001 3005 3012 3018 3032 3036 3042", "structure_Å": "C1 0.00 0.00 2.70; H2 -0.94 -0.40 2.29; H3 0.58 -0.84 3.10; H4 -0.24 0.70 3.52; N5 0.72 0.70 1.61; C6 1.95 1.31 1.97; C7 2.85 0.56 2.94; H8 3.90 0.85 2.82; H9 2.78 -0.52 2.73; H10 2.55 0.74 3.99; N11 2.02 2.72 1.93; C12 3.21 3.32 2.59; H13 4.14 3.05 2.05; H14 3.31 2.97 3.63; H15 3.11 4.41 2.58; Si16 0.29 3.93 2.78; C17 0.49 5.80 3.02; H18 -0.12 6.39 2.31; H19 0.14 6.03 4.05; H20 1.53 6.14 2.93; C21 -1.54 3.45 2.82; H22 -1.92 3.82 3.79; H23 -2.15 3.94 2.03; H24 -1.71 2.37 2.76; C25 0.83 3.28 4.50; H26 0.03 3.60 5.19; H27 0.92 2.19 4.57; H28 1.77 3.73 4.86; Ni(s) 1.20 -0.51 0.10; Ni(s) -0.11 1.57 0.08; Ni(s) 2.54 1.60 0.07; Ni(s) 1.19 3.72 0.44"}}, "notes": ["Si(CH3)3(N(C(CH3)(NCH3))(CH3))* is taken as it lands from the gas, with no full bond from its Si to the slab. A form with one may be much lower, and may be the one in which it lands on another face.", "Whatever has over nine atoms other than H is in a wider cell than the rest. Each energy is taken against its own cell's clean slab.", "In RPBE the reactant lies above the free molecule at this structure, so that method's rates here mean little."], "run_times": ["a search for a fragment's poses with the learned potential PET-MAD (128 atoms): 3,317 s on 16 vCPUs (Intel Xeon).", "a search for a step's saddles with the learned potential PET-MAD (128 atoms): 4,202 s on 16 vCPUs (Intel Xeon).", "rev-vdW-DF2 search for a saddle and its ends in our DFT code, with the learned potential PET-MAD choosing the steps, 2 runs (128 atoms): 2,360 to 3,452 s each on 16 vCPUs (AMD EPYC).", "rev-vdW-DF2 relaxation of a slab in our DFT code (100 atoms): 535 s on 16 vCPUs (Intel Xeon).", "rev-vdW-DF2 single point on a slab in our DFT code, with a search for lower electronic states, 3 runs (100 to 128 atoms): 304 to 577 s each on 16 vCPUs (AMD EPYC, Intel Xeon).", "r²SCAN+rVV10 single point on a slab in our DFT code, with a search for lower electronic states, 2 runs (100 to 128 atoms): 732 to 810 s each on 16 vCPUs (AMD EPYC, Intel Xeon).", "optB88-vdW single point on a slab in our DFT code, with a search for lower electronic states, 2 runs (100 to 128 atoms): 324 to 526 s each on 16 vCPUs (AMD EPYC, Intel Xeon).", "RPBE single point on a slab in our DFT code, with a search for lower electronic states, 2 runs (100 to 128 atoms): 389 to 448 s each on 16 vCPUs (Intel Xeon).", "searches for saddles and their ends with a learned potential, and not DFT (128 atoms): 30 s on one shared H100.", "rev-vdW-DF2 force constants of an adsorbate by finite differences in our DFT code, 5 runs (128 atoms): 1,375 to 5,004 s each on 16 vCPUs (AMD EPYC, Intel Xeon)."]}